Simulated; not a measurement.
{"formula": "C6H14F4HfN2O2", "space_group": "C2/c", "property": "spin–orbit splittings at the band edges", "method": {"name": "r²SCAN with spin–orbit coupling", "program": "dft", "known_error": "In our tests on 11 semiconductors with no atom heavier than tellurium, r²SCAN's split-off energies were typically 5% under the measured ones (in Carrier and Wei, arXiv:cond-mat/0403409), while its gaps are usually too narrow, and its spin splittings have had only one test against measurement (Sakano et al., arXiv:1205.3005)."}, "notes": ["The bands, and so the gap, were made self-consistent with spin–orbit coupling, with no atom moved.", "The crystal has an inversion, which with time reversal keeps every level twofold, so no band's spins are split.", "Coordinates of k are in the reciprocal axes of the conventional cell.", "The remaining notes are on the crystal's structure and ground state.", "In a crystal of molecules, the gap in r²SCAN+rVV10 was typically 35 to 45% narrower than by G₀W₀ in our tests."], "structure": {"cell": {"a": 13.835, "b": 6.849, "c": 11.31, "beta": 99.86}, "sites": [["N", "8f", 0.1418, 0.0803, 0.017], ["H", "8f", 0.017, 0.2441, 0.0101], ["H", "8f", 0.0742, 0.0674, 0.1691], ["H", "8f", 0.1407, 0.146, 0.6409], ["H", "8f", 0.205, 0.1293, 0.4198], ["H", "8f", 0.2046, 0.0686, 0.1982], ["H", "8f", 0.2117, 0.4992, 0.4703], ["H", "8f", 0.2363, 0.1157, 0.8927], ["Hf", "4e", 0, 0.5076, 0.25], ["C", "8f", 0.0752, 0.2, 0.9614], ["C", "8f", 0.1398, 0.0134, 0.1386], ["C", "8f", 0.2231, 0.0127, 0.9611], ["O", "8f", 0.0779, 0.2632, 0.857], ["F", "8f", 0.0744, 0.3099, 0.3531], ["F", "8f", 0.0995, 0.4664, 0.6447]], "relaxed_in": "r²SCAN+rVV10", "starting_structure": "a measured one from the Crystallography Open Database"}, "values": {"r²SCAN_gap_without_the_coupling_eV": 5.09, "r²SCAN_gap_with_the_coupling_eV": 5.09, "valence_top_at": "near k = (0.08, 0.42, 0)", "conduction_bottom_at": "near k = (0.08, 0.42, 0)", "valence_spin_splitting_meV": 0, "valence_spin_splitting_coefficient_α_eV_Å": 0, "conduction_spin_splitting_meV": 0, "conduction_spin_splitting_coefficient_α_eV_Å": 0}, "ground_state": {"method": "r²SCAN+rVV10", "program": "dft", "energy_above_hull_meV_per_atom": 142, "magnetic_order": "none"}, "notes_on_the_results": {"notes": ["Without the coupling, neither edge is a threefold level that lies clear of the other bands, so no split-off energy is given.", "The remaining notes are on the crystal's structure and ground state.", "Its volume ends 6% smaller than in the measured structure from which it began. The calculation leaves out thermal and zero-point expansion."]}, "run_times": {"this_property": ["r²SCAN single point, 2 runs (58 atoms): 11 s (100 k-points) and 12 s (24 k-points) on 16 vCPUs.", "r²SCAN single point with band energies, 2 runs (58 atoms, 24 k-points): 15 s (bands at 11 k-points) and 22 s (bands at 57 k-points) on 16 vCPUs (Intel Xeon).", "r²SCAN+SOC single point with band energies (58 atoms, 24 k-points, with a search for the band edges over many further k-points): 32 s on 16 vCPUs (Intel Xeon).", "Together these used 25 vCPU-minutes."]}}